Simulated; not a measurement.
{"formula": "Np2PuF11", "space_group": "Ibam", "property": "relaxed structure and formation energy", "method": {"name": "r²SCAN+U (U = 1 eV on Np and 1 eV on Pu)", "program": "dft", "known_error": "On 18 oxides and halides of Np and Pu in our tests, each left out of the fit of its elements' energies, it missed measured formation enthalpies by 0.04 eV per atom on average, but, partly against estimated enthalpies, it put some halides 0.05 to 0.27 too low."}, "notes": ["A learned potential took the relaxation's first steps, and DFT finished it. No distortion of lower symmetry was looked for, except any that an order of spins or orbitals brings, so the crystal may be unstable against one.", "The values with spin–orbit coupling rest on a further run, with no atom moved and the spins started along c. All the others leave it out.", "The hull is built from a list of measured and predicted phases of these elements, in the same method. Most of those were relaxed by a learned potential and then loosely by DFT, which in a few left the potential's cell as it was.", "The energies of the metals with a U, and of O₂, F₂ and Cl₂, each have a shift that is fitted to measured formation enthalpies.", "In our tests on halides, partly against estimated enthalpies, the method favoured trivalent Np too much, by up to 0.25 eV per atom, which bears on the energy above the hull.", "The density takes Pu's mass number as 244.", "A label such as F1 counts that element's sites, in the structure's order.", "The formation energy is relative to Np's fitted energy, Pu's fitted energy and F₂'s fitted energy.", "Our list of phases has no other structure of this formula, so none was compared.", "The moments on neptunium and plutonium are the spins alone, without the orbital moment, which opposes the spin and is usually as large or larger. The real moments on neptunium and plutonium, and their order, may be quite different, or they may vanish. With five 5f electrons plutonium's real moment is about 1 μB at most, and with six it is zero, so a larger spin here doesn't mean a larger real moment.", "Neptunium and plutonium have no stable isotopes, so this crystal is radioactive.", "Its two gaps alone don't show whether spin–orbit coupling has inverted the bands.", "The formation energy isn't corrected for spin–orbit coupling.", "In our tests on NpO₂ and PuO₂, the gap in r²SCAN+U was 0.9 to 1.4 eV too narrow (against the measured gaps in McCleskey et al., J. Appl. Phys. 113, 013515, 2013).", "With spin–orbit coupling a gap in r²SCAN+U is usually too narrow, unless the bands are inverted, so it needn't be nearer the real one than the gap without.", "r²SCAN+U can choose the wrong magnetic order, or give one to a crystal that really has none."], "caution": "Some of these results are doubtful; see the notes after them.", "structure": {"cell": {"a": 8.43, "b": 10.491, "c": 11.25}, "sites": [["Np", "8j", 0.1476, 0.3192, 0], ["Pu", "4a", 0, 0, 0.25], ["F", "4d", 0.5, 0, 0], ["F", "8j", 0.1289, 0.7158, 0], ["F", "16k", 0.0903, 0.1801, 0.1411], ["F", "16k", 0.2229, 0.071, 0.3652]], "relaxed_in": "r²SCAN+U (U = 1 eV on Np and 1 eV on Pu)", "before_relaxation": {"source": "a calculated one from the Alexandria database", "space_group": "Ibam", "cell": {"a": 8.437, "b": 10.483, "c": 11.249}, "sites": [["Np", "8j", 0.1484, 0.3187, 0], ["Pu", "4a", 0, 0, 0.25], ["F", "4d", 0.5, 0, 0], ["F", "8j", 0.1292, 0.7151, 0], ["F", "16k", 0.0904, 0.1771, 0.1407], ["F", "16k", 0.2208, 0.0709, 0.3635]]}}, "values": {"formation_energy_eV_per_atom": -3.986, "energy_above_hull_meV_per_atom": 51, "band_gap_eV": 0.51, "gap_is_direct": true, "least_direct_gap_eV": 0.51, "density_g_per_cm3": 6.19, "volume_Å3_per_atom": 17.77, "magnetic_order": "ferromagnetic", "kind_of_order_is_decided_in_this_method": false, "net_moment_μB_per_formula_unit": 11.0, "band_gap_with_spin_orbit_eV": 0.33, "dimensions_of_bonding": 3, "is_polar": false, "nearest_neighbours_Å": {"Np–F": 2.17, "Pu–F": 2.38}, "neighbours": {"Np": "7 F at 2.17 to 2.36 Å", "Pu": "8 F (4 at 2.38 and 4 at 2.40 Å) [PuF₈ square antiprism]", "F1": "2 Np at 2.27 Å (180° apart)", "F2": "2 Np at 2.17 and 2.36 Å (159° apart)", "F3": "1 Np at 2.21 Å and 1 Pu at 2.38 Å", "F4": "1 Np at 2.20 Å and 1 Pu at 2.40 Å"}, "lowest_mixture_of_other_formulas": [{"formula": "NpF4", "space_group": "C2/c", "share_of_atoms": 0.714, "formation_energy_eV_per_atom": -3.96, "structure_is_from": "OQMD"}, {"formula": "PuF3", "space_group": "P6_3cm", "share_of_atoms": 0.286, "formation_energy_eV_per_atom": -4.229, "structure_is_by_analogy": true}], "energy_above_that_mixture_meV_per_atom": 51}, "notes_on_the_results": {"notes": ["Another state ties with parallel spins, which are shown by convention.", "Through its 7 F, Np shares corners with 3 Np and 4 Pu. Through its 8 F, Pu shares corners with 8 Np.", "The magnetic order is undecided, since the lowest states are too close to rank with confidence.", "The gap depends on the order: in r²SCAN+U and on the same k-points, another state, with opposed spins and no net moment, has a gap that is 0.09 eV wider.", "An order of the f orbitals shifts atoms by up to 0.02 Å, which is averaged out in the structure that is given.", "Occupations of the f shells' natural orbitals, out of 1 for each spin, with U = 1 eV on Np and 1 eV on Pu: Np, majority 1.00, 0.99 × 2, 0.11 × 2, 0.08, 0.02 and minority 0.08, 0.07, 0.06, 0.03 × 3, 0.02; Pu, majority 0.99 × 4, 0.95, 0.04 × 2 and minority 0.03 × 2, 0.02 × 3, 0.01 × 2. These 5f orbitals are found without spin–orbit coupling, which would mix them, so the real states are combinations of them.", "The electrons with a U may settle in several states, and this is the lowest that a search found in this cell. The orbitals with a U have less symmetry than the starting structure, and the atoms were free to follow.", "The band gap is direct, at the zone-boundary point k = (0, 0, 1). Both edges of the gap belong to the majority spin. Here k is in the reciprocal axes of the conventional cell."]}, "run_times": {"relaxation_and_ground_state": ["The learned potential PET-OMat, first guess at the structure, which DFT may not use (28 atoms): 9 s on 4 vCPUs (AMD EPYC).", "r²SCAN+U single point, 4 runs (28 atoms, spin-polarised): from 58 s (16 k-points, light settings) to 5.3 min (3×3×3 k-mesh) on 4 vCPUs, summing to 12 min.", "r²SCAN+U single point, 24 runs (spin-polarised): from 47 s (28 atoms, 45 k-points, light settings) to 5.6 min (28 atoms, 24 k-points) on 16 vCPUs, summing to 58 min.", "r²SCAN+U single point, 2 runs (112 atoms, spin-polarised): 16 min (16 k-points, light settings) and 2.2 h (24 k-points) on 32 vCPUs (Intel Xeon).", "r²SCAN+U search for the lowest filling of the orbitals, 3 runs (28 atoms, spin-polarised, light settings): from 66 s (6 k-points) to 39 min (2×2×2 k-mesh) on 4 vCPUs, summing to 51 min.", "r²SCAN+U relaxation, 6 runs (28 atoms, spin-polarised): from 3.1 min (45 k-points, 7 steps) to 91 min (96 k-points, 11 steps) on 16 vCPUs, summing to 1.9 h.", "r²SCAN+U relaxation, 2 runs (spin-polarised): 77 min (56 atoms, 48 k-points, 4 steps) and 5.7 h (112 atoms, 24 k-points, 15 steps) on 32 vCPUs (Intel Xeon).", "r²SCAN+U relaxation, with its SCF unconverged (56 atoms, 48 k-points, spin-polarised, 5 steps): 64 min on 16 vCPUs (Intel Xeon).", "r²SCAN+U relaxation, with its SCF unconverged (112 atoms, 24 k-points, spin-polarised): 39 min on 32 vCPUs (Intel Xeon).", "r²SCAN+U single point, with its SCF unconverged (112 atoms, 24 k-points, spin-polarised): 49 min on 32 vCPUs (Intel Xeon).", "r²SCAN+U relaxation, out of memory (112 atoms, 24 k-points, spin-polarised): 6 s on 32 vCPUs (Intel Xeon).", "r²SCAN+U single point with band energies, 3 runs (28 atoms, spin-polarised): from 70 s (24 k-points, bands at 14 k-points) to 5.1 min (96 k-points, bands at 96 k-points) on 16 vCPUs (Intel Xeon), summing to 9.2 min.", "r²SCAN+U+SOC single point with band energies, 2 runs (28 atoms, 24 k-points): 9.1 min (bands at 14 k-points) and 25 min (with a search for the band edges over many further k-points) on 16 vCPUs (Intel Xeon).", "Together these used 429 vCPU-hours."]}}